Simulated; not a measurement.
{"formula": "Na9O2Br3", "space_group": "P-3m1", "property": "relaxed structure and formation energy", "method": {"name": "r²SCAN", "program": "dft", "known_error": "On oxides and halides in our tests, it missed measured formation enthalpies by 0.07 eV per atom and volumes by 1% on average. Its competing phases and elements may have used any of our builds. Put on one zero, their energies agreed within 0.13 meV per atom in nine of ten, but about one magnetic run in fifty ended in another state."}, "notes": ["The hull is built from a list of measured and predicted phases of these elements, in the same method. Most of those were relaxed by a learned potential and then loosely by DFT, which in a few left the potential's cell as it was.", "A label such as Na1 counts that element's sites, in the structure's order.", "The formation energy is relative to bcc Na, O₂ molecules and solid Br₂.", "Our list of phases has no other structure of this formula, so none was compared."], "structure": {"cell": {"a": 6.589, "c": 8.126}, "sites": [["Na", "3e", 0.5, 0, 0], ["Na", "6i", 0.1726, 0.8274, 0.3205], ["O", "2d", "1/3", "2/3", 0.1602], ["Br", "1a", 0, 0, 0], ["Br", "2d", "1/3", "2/3", 0.6829]], "relaxed_in": "r²SCAN", "before_relaxation": {"source": "a calculated one from the Alexandria database", "space_group": "P-3m1", "cell": {"a": 6.693, "c": 8.225}, "sites": [["Na", "3e", 0.5, 0, 0], ["Na", "6i", 0.1729, 0.8271, 0.3212], ["O", "2d", "1/3", "2/3", 0.1601], ["Br", "1a", 0, 0, 0], ["Br", "2d", "1/3", "2/3", 0.6776]]}}, "values": {"formation_energy_eV_per_atom": -1.295, "energy_above_hull_meV_per_atom": 76, "cohesive_energy_eV_per_atom": 2.68, "band_gap_eV": 0.79, "gap_is_direct": false, "least_direct_gap_eV": 1.32, "density_g_per_cm3": 2.6, "volume_Å3_per_atom": 21.82, "magnetic_order": "none", "dimensions_of_bonding": 3, "is_polar": false, "nearest_neighbours_Å": {"Na–O": 2.25, "Na–Br": 3.2}, "neighbours": {"Na1": "2 O at 2.30 Å (180° apart), 4 Br (2 at 3.20 and 2 at 3.29 Å) and 8 Na (4 at 3.21 and 4 at 3.29 Å) [NaO₂Br₄ octahedron]", "Na2": "1 O at 2.25 Å, 6 Na (2 at 3.18, 2 at 3.21 and 2 at 3.41 Å) and 4 Br (1 at 3.26, 2 at 3.30 and 1 at 3.47 Å)", "O": "6 Na (3 at 2.25 and 3 at 2.30 Å)", "Br1": "12 Na (6 at 3.26 and 6 at 3.29 Å)", "Br2": "12 Na (3 at 3.20, 6 at 3.30 and 3 at 3.47 Å)"}, "lowest_mixture_of_other_formulas": [{"formula": "Na3OBr", "space_group": "Pm-3m", "share_of_atoms": 0.714, "formation_energy_eV_per_atom": -1.559, "structure_is_from": "the Materials Project"}, {"formula": "NaBr", "space_group": "Fm-3m", "share_of_atoms": 0.143, "formation_energy_eV_per_atom": -1.807, "structure_is_from": "the Materials Project"}, {"formula": "Na", "share_of_atoms": 0.143}], "energy_above_that_mixture_meV_per_atom": 76}, "notes_on_the_results": {"notes": ["DFT reaches this structure both by itself and after a learned potential has taken the relaxation's first steps. No distortion of lower symmetry was looked for, except any that an order of spins or orbitals brings, so the crystal may be unstable against one.", "Through its 2 O and 4 Br, Na1 shares faces with 8 Na, edges with 4 Na, and corners with 22 Na (Na–O/Br–Na 120 to 180°). Through its 1 O and 4 Br, Na2 shares faces with 4 Na, edges with 8 Na, and corners with 21 Na (Na–O/Br–Na 117 to 180°).", "No moments survive from a start with parallel spins.", "The band gap is indirect, from H to A. The least direct gap lies at A.", "At its size, the gap in r²SCAN is typically 20 to 40% too narrow, by our tests, and can be under half the real one."]}, "run_times": {"relaxation_and_ground_state": ["The learned potential PET-MAD, first guess at the structure, which DFT may not use (14 atoms): 14 s on 4 vCPUs (AMD EPYC).", "r²SCAN single point, 3 runs (14 atoms): from 11 s (36 k-points, spin-polarised) to 14 s (144 k-points) on 4 vCPUs (Intel Xeon), summing to 36 s.", "r²SCAN relaxation, 3 runs (14 atoms): from 7 s (36 k-points, 2 steps) to 14 s (36 k-points, 6 steps) on 4 vCPUs (Intel Xeon), summing to 33 s.", "r²SCAN single point with band energies, 2 runs (14 atoms, 100 k-points): 10 s (bands at 63 k-points) and 12 s (bands at 79 k-points) on 16 vCPUs (Intel Xeon).", "r²SCAN single point with band energies (14 atoms, 100 k-points, bands at 24 k-points): 16 s on 4 vCPUs (Intel Xeon).", "Together these used 12 vCPU-minutes."]}}